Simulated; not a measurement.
{"material": "amorphous SiO₂/largely crystalline HfO₂ with an oxide layer of 50% Dy and 50% La, at 3.6×10¹⁴ cations/cm²", "family": "thinner and thicker dipole layers between amorphous silica and largely crystalline hafnia", "design": {"dopant": "La", "codopant": "Dy", "share": 50, "cations": 4}, "added_cations_1e14_per_cm2": {"Dy": 1.81, "La": 1.81}, "method": "Learned potentials made this structure. NEP89 quenched the two films, and PET-MAD relaxed them, and then, with every mass set to 25 u, melted the middle of the stack at 5000 K, held it at 3200 K for 4.5 ps, cooled it to 1400 K in 9 ps and then to 100 K, and relaxed it. r²SCAN in our DFT code at 500 eV (PAW, Γ point, dipole correction) then relaxed it for up to 12 steps, towards 0.12 eV/Å. Atoms tagged 0 stayed where the potentials put them, and those tagged 2 moved as one body. The undoped stacks' and crystalline oxides' values were calculated beforehand in our DFT code, with the same PAW files. A threshold shift is the vacuum step of a blank, which is the same stack with a layer of HfO₂, less this stack's. The learned potential is poor for open 4f shells, so it melted Y in place of Dy, and only the DFT relaxation tells the two apart. There Dy is trivalent, with its 4f electrons held in the core, so their levels are left out of the gap. The blank's layer has as many cations as this one. What HSE06 adds to the blank is taken from a blank with eight. No cell was tested for whether bonds still join the silica to the hafnia.", "check_against_measurements": "At this dose the method failed its check. With La, Al and Y, mean shifts from the blank were 0.165 V off, where predicting no shift gives 0.166, though the three came out in the measured order. From the stack with no layer, which wasn't the check's zero, they were 0.05 V off. The measured values were interpolated or scaled from other doses, and the other elements and quantities are unchecked at this one. Measured with Dy alone, in other stacks: about −0.25 V from a 1 nm cap, of which an unknown share reached the interface (Van Elshocht et al., Journal of Vacuum Science and Technology B 27, 209, 2009). Measured with La alone, in other stacks: −55 mV for each 10¹⁴/cm² (Suarez-Segovia et al., IEEE Electron Device Letters), and −0.35 V from a cap of unknown dose (Sato et al., VLSI Symposium 2008).", "limits": "There is no silicon channel, gate metal or fixed charge, and the layer was put at the interface by hand. The potentials have no explicit long-range electrostatics. PET-MAD's energies favour large dipoles more than r²SCAN's do, so it probably exaggerates differences between layers. The slab's free faces can set its gap. The melt's height is fixed by an assumed volume for each oxide, which the added thickness mostly repeats.", "note": "This is one small glass. Its step scatters from glass to glass by 0.6 to 1.2 V, depending on the layer, so only the mean of many is a prediction. A state's shares are as our DFT code divides it among the atoms, and another division would give other shares.", "caution": "Some of these results are doubtful; see the notes after them.", "zero_of_the_shifts": "The blank only adds HfO₂ to HfO₂, which should shift nothing, yet its vacuum step lies 0.21 ± 0.05 V from that of the stack with no layer, for an unknown cause. So the zero of these shifts is unsure by about that much, and those from the blank were mostly more negative than the measured ones.", "threshold_shift_of_all_cells_V": {"mean": -0.312, "standard_error": 0.072, "cells": 128, "mean_from_the_stack_with_no_layer": -0.099}, "r2SCAN": {"vacuum_step_hafnia_less_silica_eV": -0.465, "slab_gap_eV": 4.044, "highest_filled_state_shares": {"Si": 0.0, "O": 0.93, "Hf": 0.07, "Dy": 0.0, "La": 0.0}, "lowest_empty_state_shares": {"Si": 0.0, "O": 0.4, "Hf": 0.59, "Dy": 0.0, "La": 0.01}, "threshold_shift_V": -1.699, "largest_force_left_eV_per_angstrom": 0.131, "dopants": {"Dy": {"effective_coordination_number": 5.22, "oxygen_bond_angstrom": 2.235, "share_of_its_oxygens_on_Si": 0.45, "share_of_its_oxygens_on_Hf": 0.82}, "La": {"effective_coordination_number": 5.55, "oxygen_bond_angstrom": 2.44, "share_of_its_oxygens_on_Si": 0.58, "share_of_its_oxygens_on_Hf": 0.75}}, "Si_O_Si_bridges": 41, "oxygens_on_one_Si": 14, "O_O_bonds": 0}, "structure_from_the_learned_potentials": {"cell_angstrom": [10.5, 10.5, 28.0], "elements": "Si Si O O Si O Si O O O O O Si O O O Si O O O O Si O O Si O O O O O Si O O O O O O Si O O Si O O O Si O O O O O O Si O Si O O O Si O Si Si O Si Si Si Si Si O Si O Si O O O O Hf O Hf O O Hf O O Hf Hf Hf O Hf Hf O Hf O O O O O O O O Hf Hf O O O Hf Hf O Hf O O O O O Hf O O Hf Hf O O O Hf O O O O O Hf O O O Hf Hf O O O O Hf Hf Hf O O O O Dy O O O O Dy O O La La", "tags": "1110110010101001010011110011100110001110111001110010000001111010000001102221222211111211211112222121222122122211211222111121112111222122112121211111111111", "positions_angstrom": [[9.58, 6.58, 11.6], [9.464, 1.988, 14.923], [9.69, 7.377, 10.202], [8.092, 8.083, 7.953], [0.055, 2.245, 9.121], [9.46, 7.823, 12.618], [3.524, 4.917, 7.978], [3.116, 3.634, 7.034], [2.172, 8.327, 12.15], [4.098, 6.416, 5.486], [3.755, 3.385, 11.723], [0.769, 2.7, 6.057], [2.868, 7.05, 12.814], [2.774, 8.664, 6.456], [2.64, 6.227, 7.619], [7.655, 1.627, 9.943], [5.498, 5.743, 6.119], [10.423, 2.898, 10.622], [1.29, 6.825, 5.531], [4.812, 10.078, 6.05], [5.352, 9.829, 10.405], [4.158, 4.749, 10.946], [9.415, 2.958, 16.207], [3.334, 0.83, 10.956], [6.309, 0.128, 6.244], [5.06, 5.32, 7.625], [6.42, 8.627, 12.495], [3.646, 6.012, 11.812], [3.379, 4.636, 9.54], [6.863, 2.955, 7.688], [2.055, 2.389, 7.013], [5.084, 1.76, 9.342], [1.725, 1.389, 17.196], [10.346, 6.828, 7.872], [1.585, 2.335, 8.572], [8.13, 5.674, 8.966], [0.759, 8.487, 15.714], [8.759, 0.496, 10.375], [3.902, 1.529, 13.554], [6.619, 6.899, 6.062], [10.479, 2.143, 12.057], [9.971, 0.706, 9.286], [6.462, 7.453, 10.103], [3.594, 10.123, 8.485], [2.75, 7.057, 6.225], [7.938, 6.027, 11.659], [5.78, 4.922, 10.579], [7.979, 9.607, 10.534], [6.418, 1.572, 5.485], [9.166, 7.465, 5.631], [4.674, 3.778, 18.85], [3.431, 10.082, 6.879], [10.021, 4.987, 6.12], [7.791, 7.989, 6.345], [2.642, 0.963, 6.515], [6.151, 4.342, 5.511], [6.517, 0.387, 7.83], [5.724, 5.905, 15.907], [0.022, 5.39, 12.027], [4.308, 0.37, 9.754], [3.194, 1.925, 12.162], [9.66, 3.036, 8.04], [7.021, 5.928, 10.256], [9.029, 7.041, 8.792], [10.364, 6.546, 6.261], [6.956, 3.012, 6.055], [6.589, 1.735, 8.715], [8.534, 3.008, 5.658], [9.867, 3.431, 6.466], [9.572, 0.765, 11.816], [6.545, 8.878, 10.899], [7.341, 9.453, 5.792], [6.273, 7.413, 22.509], [8.665, 9.162, 20.501], [3.465, 0.412, 22.456], [2.43, 1.727, 15.269], [5.944, 2.162, 20.698], [10.082, 0.408, 20.987], [6.272, 0.413, 22.509], [3.416, 9.163, 20.499], [3.928, 5.618, 18.314], [1.523, 1.792, 12.398], [2.227, 4.214, 18.323], [0.436, 10.201, 17.224], [7.632, 7.342, 13.636], [7.417, 9.162, 22.086], [8.931, 6.164, 14.602], [8.981, 2.298, 18.259], [4.831, 7.412, 20.982], [10.486, 0.748, 15.202], [3.634, 9.148, 18.329], [1.816, 6.371, 13.887], [3.68, 8.742, 16.347], [5.944, 5.662, 20.696], [3.415, 2.163, 20.5], [1.023, 0.409, 22.512], [3.415, 5.665, 20.5], [3.869, 7.563, 13.998], [8.713, 3.913, 22.461], [7.686, 5.325, 18.654], [2.168, 5.659, 22.087], [6.272, 3.913, 22.51], [0.693, 9.161, 20.699], [6.235, 4.594, 15.162], [7.418, 5.661, 22.087], [2.168, 2.16, 22.087], [6.067, 5.853, 17.547], [7.417, 2.161, 22.087], [1.023, 3.91, 22.515], [3.464, 3.912, 22.455], [4.648, 7.459, 18.927], [10.32, 7.215, 18.904], [8.665, 2.163, 20.502], [3.172, 2.353, 18.372], [4.08, 5.829, 16.172], [3.465, 7.412, 22.458], [10.081, 7.41, 20.987], [4.832, 3.913, 20.983], [7.682, 1.066, 17.376], [9.898, 4.056, 18.886], [10.066, 0.68, 18.761], [0.617, 5.616, 18.181], [0.693, 5.66, 20.7], [8.001, 1.324, 14.686], [0.652, 5.975, 16.176], [8.83, 5.938, 17.288], [0.692, 2.16, 20.702], [2.499, 7.179, 15.768], [4.294, 0.508, 18.744], [1.735, 9.372, 18.302], [1.025, 7.41, 22.512], [2.17, 9.159, 22.086], [10.081, 3.91, 20.988], [1.597, 3.328, 14.735], [8.714, 7.412, 22.461], [8.714, 0.411, 22.459], [5.826, 10.474, 15.632], [9.537, 7.416, 16.13], [4.832, 0.414, 20.984], [7.707, 10.222, 15.916], [5.943, 9.163, 20.696], [9.081, 9.172, 17.1], [8.665, 5.664, 20.502], [9.806, 2.769, 13.432], [4.394, 9.633, 14.308], [8.514, 8.768, 14.698], [6.324, 7.235, 15.2], [2.357, 10.307, 14.552], [7.321, 3.489, 18.253], [0.245, 4.883, 14.187], [2.354, 6.795, 17.832], [3.942, 2.377, 16.474], [0.571, 9.452, 13.385], [6.188, 2.599, 16.205]]}, "structure_after_r2SCAN": {"cell_angstrom": [10.5, 10.5, 28.0], "elements": "Si Si O O Si O Si O O O O O Si O O O Si O O O O Si O O Si O O O O O Si O O O O O O Si O O Si O O O Si O O O O O O Si O Si O O O Si O Si Si O Si Si Si Si Si O Si O Si O O O O Hf O Hf O O Hf O O Hf Hf Hf O Hf Hf O Hf O O O O O O O O Hf Hf O O O Hf Hf O Hf O O O O O Hf O O Hf Hf O O O Hf O O O O O Hf O O O Hf Hf O O O O Hf Hf Hf O O O O Dy O O O O Dy O O La La", "tags": "1110110010101001010011110011100110001110111001110010000001111010000001102221222211111211211112222121222122122211211222111121112111222122112121211111111111", "positions_angstrom": [[9.651, 6.619, 11.619], [9.424, 2.071, 14.801], [9.701, 7.384, 10.191], [8.092, 8.083, 7.953], [0.059, 2.242, 9.108], [9.528, 7.869, 12.636], [3.524, 4.917, 7.978], [3.116, 3.634, 7.034], [1.862, 8.094, 11.932], [4.098, 6.416, 5.486], [3.782, 3.349, 11.682], [0.769, 2.7, 6.057], [2.746, 6.998, 12.69], [2.774, 8.664, 6.456], [2.64, 6.227, 7.619], [7.668, 1.632, 9.93], [5.498, 5.743, 6.119], [10.452, 2.915, 10.59], [1.29, 6.825, 5.531], [4.812, 10.078, 6.05], [5.381, 9.819, 10.388], [4.196, 4.731, 10.936], [9.548, 3.133, 16.005], [3.307, 0.787, 10.884], [6.309, 0.128, 6.244], [5.06, 5.32, 7.625], [6.501, 8.687, 12.502], [3.676, 5.996, 11.791], [3.403, 4.627, 9.535], [6.863, 2.955, 7.688], [2.055, 2.389, 7.013], [5.088, 1.757, 9.339], [1.952, 1.572, 17.035], [10.346, 6.828, 7.872], [1.585, 2.335, 8.572], [8.13, 5.674, 8.966], [0.914, 8.493, 15.573], [8.773, 0.498, 10.354], [3.994, 1.416, 13.409], [6.619, 6.899, 6.062], [10.525, 2.142, 12.003], [9.979, 0.706, 9.259], [6.478, 7.453, 10.125], [3.594, 10.123, 8.485], [2.75, 7.057, 6.225], [7.99, 6.065, 11.668], [5.816, 4.916, 10.587], [8.006, 9.606, 10.487], [6.418, 1.572, 5.485], [9.166, 7.465, 5.631], [5.034, 3.77, 18.706], [3.431, 10.082, 6.879], [10.021, 4.987, 6.12], [7.791, 7.989, 6.345], [2.642, 0.963, 6.515], [6.151, 4.342, 5.511], [6.517, 0.387, 7.83], [5.646, 5.742, 15.471], [0.036, 5.406, 12.064], [4.337, 0.349, 9.733], [3.222, 1.885, 12.077], [9.66, 3.036, 8.04], [7.054, 5.934, 10.285], [9.029, 7.041, 8.792], [10.364, 6.546, 6.261], [6.956, 3.012, 6.055], [6.589, 1.735, 8.715], [8.534, 3.008, 5.658], [9.867, 3.431, 6.466], [9.599, 0.775, 11.783], [6.582, 8.887, 10.906], [7.341, 9.453, 5.792], [6.607, 7.404, 22.333], [8.999, 9.153, 20.326], [3.799, 0.403, 22.28], [2.785, 1.914, 15.164], [6.278, 2.154, 20.522], [10.416, 0.4, 20.811], [6.606, 0.404, 22.333], [3.75, 9.154, 20.324], [4.185, 5.566, 18.065], [1.558, 1.733, 12.334], [2.599, 4.22, 18.173], [0.783, 10.279, 16.983], [7.705, 7.34, 13.645], [7.75, 9.153, 21.91], [8.962, 6.184, 14.69], [9.347, 2.356, 18.177], [5.165, 7.404, 20.806], [10.202, 0.678, 15.15], [3.983, 9.108, 18.165], [1.889, 6.234, 13.864], [3.909, 8.636, 16.211], [6.278, 5.653, 20.521], [3.749, 2.155, 20.324], [1.357, 0.4, 22.336], [3.749, 5.657, 20.324], [3.644, 7.815, 13.792], [9.047, 3.904, 22.285], [7.522, 5.527, 18.626], [2.502, 5.651, 21.911], [6.606, 3.905, 22.335], [1.027, 9.152, 20.523], [6.171, 4.49, 14.659], [7.752, 5.653, 21.912], [2.502, 2.151, 21.911], [6.122, 5.483, 17.065], [7.751, 2.152, 21.912], [1.357, 3.902, 22.339], [3.798, 3.903, 22.279], [5.12, 7.349, 18.714], [10.634, 7.27, 18.728], [8.999, 2.154, 20.327], [3.462, 2.324, 18.237], [4.046, 5.708, 15.882], [3.799, 7.404, 22.282], [10.414, 7.401, 20.812], [5.166, 3.904, 20.807], [7.925, 1.237, 17.356], [10.427, 3.989, 18.722], [10.429, 0.729, 18.584], [0.988, 5.645, 18.167], [1.027, 5.651, 20.524], [7.897, 1.553, 14.635], [0.725, 5.981, 16.2], [8.666, 6.339, 17.422], [1.026, 2.152, 20.526], [2.579, 7.185, 15.643], [4.594, 0.482, 18.572], [2.111, 9.481, 18.072], [1.358, 7.401, 22.336], [2.503, 9.15, 21.91], [10.415, 3.901, 20.812], [1.74, 3.346, 14.574], [9.048, 7.404, 22.286], [9.048, 0.402, 22.284], [6.076, 10.281, 15.754], [9.657, 7.495, 16.195], [5.166, 0.405, 20.808], [7.979, 10.37, 15.9], [6.277, 9.154, 20.52], [9.39, 9.33, 17.048], [8.999, 5.655, 20.326], [9.863, 2.796, 13.344], [4.58, 9.67, 14.384], [8.501, 8.716, 14.799], [6.123, 7.15, 14.87], [2.397, 10.463, 14.776], [7.76, 3.69, 18.323], [0.239, 4.858, 14.239], [2.658, 6.848, 17.747], [4.29, 2.449, 16.388], [0.706, 9.486, 13.332], [6.536, 2.904, 16.314]]}, "notes_on_the_results": {"known_limit": "Where our DFT code holds a lanthanide's 4f shell in the core, it uses pslibrary's PAW files with an added f projector. That projector was set by agreement with VASP, so a repeat in VASP isn't wholly independent. "}, "run_times": ["melt and quench of 2 cells with the learned potential PET-MAD, 64 runs (154 atoms): 1,974 to 5,751 s each on 4 vCPUs (AMD EPYC, Intel Xeon).", "r²SCAN relaxation in our DFT code, 128 runs (154 atoms): 101 to 719 s each on 16 vCPUs (AMD EPYC, Intel Xeon).", "HSE06 single point in our DFT code, 4 runs (154 atoms): 476 to 935 s each on 16 vCPUs (AMD EPYC, Intel Xeon)."]}